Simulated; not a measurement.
{"formula": "GaPOS3", "space_group": "P1", "property": "elastic stiffness", "method": {"name": "r²SCAN, from the stresses under strains of about 1% with the atoms relaxed, at 0 K", "program": "dft", "known_error": "In our tests of r²SCAN on semiconductors and insulators without moments, the bulk modulus was typically 6% from the measured one (167 crystals), and the shear modulus 4%, mostly too high (57)."}, "notes": ["The constants are the independent ones, in Voigt's notation, with x along a and y in the plane of a and b.", "The first three moduli are a polycrystal's, as Hill's means of Reuss's and Voigt's bounds, and they give the sound speeds and the Debye temperature. The hydrostatic bulk modulus is a single crystal's, in the limit of zero pressure. The minimum conductivity is Cahill's estimate of what vibrations alone would carry in the same solid fully disordered, at high temperature, and isn't the crystal's.", "An elastically stable crystal can still have unstable vibrations.", "The remaining notes are on the crystal's structure and ground state.", "The gap in r²SCAN is typically 20 to 30% too narrow, by our tests."], "caution": "Some of these results are doubtful; see the notes after them.", "values": {"bulk_modulus_GPa": 28.3, "shear_modulus_GPa": 20.1, "young_modulus_GPa": 48.7, "poisson_ratio": 0.21, "elastically_stable": true, "elastic_constants_GPa": {"C11": 53.9, "C12": 3.0, "C13": 28.0, "C22": 48.6, "C23": 26.5, "C33": 56.3, "C44": 31.0, "C55": 35.4, "C66": 16.8, "C14": -2.9, "C15": -10.3, "C16": 0.4, "C24": 0.2, "C25": -0.4, "C26": -2.7, "C34": -5.7, "C35": -4.5, "C36": 2.6, "C45": 2.9, "C46": 3.4, "C56": -2.1}, "density_g_per_cm3": 2.79, "hydrostatic_bulk_modulus_GPa": 26.1, "bulk_modulus_bounds_GPa": [26.1, 30.4], "shear_modulus_bounds_GPa": [16.8, 23.4], "universal_anisotropy_index": 2.1, "bulk_over_shear_modulus": 1.41, "young_moduli_along_x_y_z_GPa": [35.0, 32.0, 27.1], "linear_compressibilities_along_x_y_z_per_TPa": [18.9, 20.0, -0.72], "longitudinal_sound_speed_km_per_s": 4.44, "transverse_sound_speed_km_per_s": 2.68, "mean_sound_speed_km_per_s": 2.96, "debye_temperature_K": 319, "minimum_lattice_thermal_conductivity_W_per_m_K": 0.71}, "structure": {"cell": {"a": 5.267, "b": 5.681, "c": 5.624, "alpha": 119.63, "beta": 115.01, "gamma": 91.4}, "sites": [["Ga", "1a", 0, 0, 0], ["P", "1a", 0.7671, 0.2409, 0.4839], ["O", "1a", 0.8597, 0.0136, 0.2656], ["S", "1a", 0.1234, 0.5986, 0.7836], ["S", "1a", 0.4222, 0.3528, 0.2632], ["S", "1a", 0.6344, 0.1056, 0.7001]], "relaxed_in": "r²SCAN", "starting_structure": "a calculated one from the Open Quantum Materials Database"}, "ground_state": {"method": "r²SCAN", "program": "dft", "energy_above_hull_meV_per_atom": 61, "magnetic_order": "none"}, "notes_on_the_results": {"notes": ["The crystal is so anisotropic that its polycrystal's shear modulus, and what follows from that, is only a rough guide."]}, "run_times": {"this_property": ["r²SCAN relaxation in a fixed cell for the elastic constants, 13 runs (6 atoms, 150 k-points): from 10 s (5 steps) to 20 s (7 steps) on 16 vCPUs, summing to 2.9 min."]}}